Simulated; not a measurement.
{"formula": "C26H18Br2Cl2CuN4O6S2", "space_group": "P-1", "property": "band gap", "method": {"name": "HSE06, without phonons or spin–orbit coupling", "program": "dft", "known_error": "In our tests on nine magnetic oxides of copper, HSE06's gap was always wider than the measured one, by 1.4 eV on average."}, "notes": ["The least direct gap is taken within one spin.", "HSE06's band edges were sought on its k-mesh, at points where the ground state's bands lie at or near their edges, and where its own levels pointed to a narrower gap. So a place that symmetry doesn't fix is usually taken from those bands, and is only rough.", "Excitations within a partly filled d shell can absorb light far below this gap.", "Coordinates of k are in the reciprocal axes of the conventional cell.", "The remaining notes are on the crystal's structure and ground state.", "r²SCAN+rVV10 can choose the wrong magnetic order, or give one to a crystal that really has none."], "caution": "The crystal's structure or ground state is in some doubt; see the notes after the results.", "values": {"band_gap_eV": 2.92, "gap_type": "between opposite spins", "valence_top_at": "near k = (−0.37, 0.33, 0.08)", "conduction_bottom_at": "zone-boundary point k = (0.5, 0, 0)", "least_direct_gap_eV": 2.95, "least_direct_gap_at": "zone-boundary point k = (0.5, 0, −0.5)", "sizes_of_the_largest_moments_within_atomic_spheres_μB": {"Cu": 0.7}}, "structure": {"cell": {"a": 7.886, "b": 8.114, "c": 11.703, "alpha": 95.5, "beta": 90.03, "gamma": 113.87}, "sites": [["N", "2i", 0.2381, 0.2049, 0.9897], ["N", "2i", 0.2884, 0.2695, 0.8812], ["H", "2i", 0.0754, 0.4052, 0.3567], ["H", "2i", 0.087, 0.5565, 0.1822], ["H", "2i", 0.1388, 0.6074, 0.9833], ["H", "2i", 0.1495, 0.912, 0.6338], ["H", "2i", 0.1656, 0.2335, 0.8346], ["H", "2i", 0.362, 0.919, 0.974], ["H", "2i", 0.3678, 0.1015, 0.495], ["H", "2i", 0.3927, 0.5406, 0.762], ["H", "2i", 0.4926, 0.3935, 0.0525], ["Cu", "1a", 0, 0, 0], ["C", "2i", 0.0142, 0.5813, 0.8142], ["C", "2i", 0.0199, 0.6668, 0.7157], ["C", "2i", 0.1384, 0.6723, 0.9066], ["C", "2i", 0.1463, 0.8439, 0.7095], ["C", "2i", 0.2109, 0.0645, 0.2155], ["C", "2i", 0.2233, 0.0247, 0.3299], ["C", "2i", 0.266, 0.8496, 0.9019], ["C", "2i", 0.2683, 0.9337, 0.8032], ["C", "2i", 0.3554, 0.2264, 0.1842], ["C", "2i", 0.3643, 0.134, 0.4077], ["C", "2i", 0.3659, 0.2806, 0.0713], ["C", "2i", 0.4969, 0.7085, 0.6267], ["C", "2i", 0.4996, 0.3376, 0.264], ["O", "2i", 0.0749, 0.9574, 0.1461], ["O", "2i", 0.4178, 0.223, 0.6928], ["O", "2i", 0.4236, 0.7915, 0.1258], ["S", "2i", 0.4101, 0.1656, 0.8054], ["Br", "2i", 0.0316, 0.8144, 0.3769], ["Cl", "2i", 0.3194, 0.5722, 0.5287]], "relaxed_in": "r²SCAN+rVV10", "starting_structure": "a measured one from the Crystallography Open Database"}, "ground_state": {"method": "r²SCAN+rVV10", "program": "dft", "energy_above_hull_meV_per_atom": 362, "band_gap_eV": 1.47, "magnetic_order": "ferromagnetic", "kind_of_order_is_decided_in_this_method": false}, "notes_on_the_results": {"notes": ["The valence top is in the minority spin, and the conduction bottom in the other.", "The remaining notes are on the crystal's structure and ground state.", "The magnetic order is undecided, since the lowest states are too close to rank with confidence. The spins lie 7.9 Å or more apart and hardly couple, so they would be paramagnetic at all but the lowest temperatures.", "The gap depends on the order: in r²SCAN+rVV10 and on the same k-points, another state, with opposed spins and no net moment, has a gap that is 0.08 eV wider."]}, "run_times": {"this_property": ["HSE06 single point with band energies (61 atoms, 12 k-points, bands at 8 k-points, spin-polarised): 73 s on 32 vCPUs (Intel Xeon)."]}}